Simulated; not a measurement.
{"formula": "Rb4Ca3H10", "space_group": "I4/mmm", "property": "refractive index and optical absorption", "method": {"name": "r²SCAN by independent particles, moved to HSE06's gap, without excitons, local fields, phonons or spin–orbit coupling", "program": "dft", "known_error": "In our tests on 54 crystals with direct gaps over 1.2 eV, it missed the refractive index measured below the gap by 3% on average, while Abbe numbers were about a quarter too high, and absorption near the edge was often only half the measured."}, "notes": ["Coordinates of k are in the reciprocal axes of the conventional cell.", "The remaining notes are on the crystal's structure and ground state.", "The gap in r²SCAN is typically 20 to 30% too narrow, by our tests."], "values": {"refractive_index_at_long_wavelengths": 1.66, "electronic_permittivity": 2.77, "refractive_index_at_589_nm": 1.71, "refractive_index_at_589_nm_by_polarisation": {"across c": 1.71, "along c": 1.7}, "birefringence_at_long_wavelengths": 0.002, "birefringence_at_589_nm": 0.003, "abbe_number": 21, "onset_of_direct_absorption_at_1_per_μm_eV": 4.31, "onset_above_band_gap_eV": 0.01, "onset_of_direct_absorption_at_10_per_μm_eV": 4.7, "direct_absorption_at_589_nm_per_μm": 0, "efficiency_of_an_ideal_solar_cell_0.5_μm_thick_by_direct_absorption_percent": 0.0}, "structure": {"cell": {"a": 4.504, "c": 32.804}, "sites": [["Rb", "4e", 0, 0, 0.2963], ["Rb", "4e", 0, 0, 0.4314], ["Ca", "2a", 0, 0, 0], ["Ca", "4e", 0, 0, 0.1381], ["H", "4c", 0, 0.5, 0], ["H", "4e", 0, 0, 0.069], ["H", "4e", 0, 0, 0.2079], ["H", "8g", 0, 0.5, 0.1376]], "relaxed_in": "r²SCAN", "starting_structure": "a calculated one from the Alexandria database"}, "ground_state": {"method": "r²SCAN", "program": "dft", "energy_above_hull_meV_per_atom": 7, "magnetic_order": "none"}, "notes_on_the_results": {"notes": ["Every transition is moved up by 0.65 eV, which makes the least direct gap 4.31 eV, as in HSE06. That is also its band gap, to within 0.02 eV.", "The transition across r²SCAN's least direct gap, at a point near k = (0.48, 0, 0), is weak: its Kane energy 2|p|²/m is 0.92 eV, as a mean over polarisations (1.4 across c and 0.00 along c). The first transition at that point whose mean Kane energy is 1 eV or more lies 0.45 eV higher.", "The polarisations' onsets lie close together: their spread, from where one reaches 1 per μm to where all do, is 0.01 eV.", "Up to 11 eV, the mean ε₂, smoothed by 0.1 eV, has peaks of 2.6 at 6.5 eV and 6.1 at 8.1 eV.", "The onsets share the error of HSE06's gap. In our tests on crystals other than halides to which it gave 4 to 6 eV, HSE06 missed 14 measured band gaps by 0.4 eV on average, nearly always too narrow, and 28 edges of absorption by as much, either way."]}, "run_times": {"this_property": ["HSE06 single point with band energies (17 atoms, 25 k-points, bands at 6 k-points): 25 s on 16 vCPUs (Intel Xeon).", "r²SCAN single point with independent-particle optics (17 atoms, 49 k-points, 118 bands, k·p interpolation between the k-points): 56 s on 4 vCPUs (Intel Xeon).", "r²SCAN single point with independent-particle optics (17 atoms, 49 k-points, 1 k-point for the optics, 50 empty bands): 18 s on 4 vCPUs (Intel Xeon).", "Together these used 12 vCPU-minutes."]}}